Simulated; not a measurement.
{"formula": "BaAuInGa2", "space_group": "Imm2", "property": "orbital make-up of the electronic states", "method": {"name": "r²SCAN, with Löwdin's projections of the states", "program": "our DFT code", "known_error": "In our tests on 61 crystals, our DFT code and VASP agreed within 0.05 eV on a centre and 1 point on a share nine times in ten, but another choice of orbitals often changes a share by 10 to 60% of itself, and typically moves a centre by 0.1 eV, or by 0.3 for an early metal's d and 0.7 for a metal's p."}, "notes": ["Our DFT code projects the states on free atoms' orbitals, made orthogonal by Löwdin's method, and our own script averages over energy, so counts and shares are approximate.", "A shell's centre is the mean energy of the middle 80% of its filled states, over all its element's atoms, and its marks are the means around their 10% and 90% points. Its count includes its share of the bonds, so a formally empty shell has one too.", "Energies are from the Fermi level, and states are counted down to −12 eV, or −17 for Ba 5p, In 5s, In 5p, Ga 4s and Ga 4p. A shell may have gaps between its marks, so its centre is a mean and needn't be a level. Weight in a distant band can pull a mark far out, and the centre too.", "Densities of states are of both spins, and are converged to about 5%, except beside narrow peaks and in dips. Those at the Fermi level are averaged over about 0.1 eV, so beside a steep edge they take in its tail.", "The rest of the states lies in shells that aren't named, such as most elements' outer s, or in no orbital, as between the atoms. Most metals' empty p shells aren't projected on, so their neighbours' counts and shares take in part of that weight.", "The empty d shell of Ba is projected on for the shares, and not for the counts.", "The d shell of Ba is wide enough to take in part of the neighbours' states, so its weight at the Fermi level can be too high.", "These states are calculated without spin–orbit coupling, which would split Au 5d, Ba 5p and In 5p."], "structure": {"cell": {"a": 4.588, "b": 4.624, "c": 11.459}, "sites": [["Ba", "2a", 0, 0, 0], ["Au", "2a", 0, 0, 0.3802], ["In", "2b", 0, 0.5, 0.2463], ["Ga", "2a", 0, 0, 0.6083], ["Ga", "2b", 0, 0.5, 0.7502]], "relaxed_in": "r²SCAN", "starting_structure": "a calculated one from the Alexandria database"}, "values": {"filled_shells": {"Ba 5p": {"electrons_per_atom": 5.9, "centre_eV": -13.56, "lower_mark_eV": -13.7, "upper_mark_eV": -12.7}, "Au 5d": {"electrons_per_atom": 9.6, "centre_eV": -4.87, "lower_mark_eV": -5.9, "upper_mark_eV": -3.8}, "In 5s": {"electrons_per_atom": 1.2, "centre_eV": -5.51, "lower_mark_eV": -8.8, "upper_mark_eV": -1.6}, "In 5p": {"electrons_per_atom": 2.2, "centre_eV": -3.16, "lower_mark_eV": -8.4, "upper_mark_eV": -0.5}, "Ga 4s": {"electrons_per_atom": 1.3, "centre_eV": -5.94, "lower_mark_eV": -8.8, "upper_mark_eV": -1.9}, "Ga 4p": {"electrons_per_atom": 2.3, "centre_eV": -2.8, "lower_mark_eV": -7.8, "upper_mark_eV": -0.5}}, "states_at_the_fermi_level_per_eV_per_atom": 0.39, "mean_states_per_eV_per_atom_in_ranges_from_the_fermi_level": {"−1.5 to 0 eV": 0.48, "−0.3 to 0 eV": 0.4, "0 to 0.3 eV": 0.38, "0 to 1.5 eV": 0.31}, "shares_at_the_fermi_level_percent": {"Ga 4p": 37, "Ba 5d": 23, "In 5p": 19, "Ga 4s": 6, "Au 5d": 4, "In 5s": 4, "the rest": 8}, "states_at_the_fermi_level_per_eV_per_atom_of_its_element": {"Ba 5d": 0.45, "Au 5d": 0.086, "In 5s": 0.07, "In 5p": 0.37, "Ga 4s": 0.058, "Ga 4p": 0.36}}, "ground_state": {"method": "r²SCAN", "program": "our DFT code", "energy_above_hull_meV_per_atom": 24, "magnetic_order": "none"}, "notes_on_the_results": {"notes": ["Within 1.5 eV of the Fermi level the density of states, per eV and atom and averaged over about 0.1 eV, is highest (0.66) at −0.95 eV. It stays above half of that from −1.93 to +0.78 eV, which reaches beyond those 1.5 eV. Within 1.5 eV of the Fermi level it is lowest (0.19) at +1.30 eV."]}, "run_times": {"this_property": ["Our DFT code, r²SCAN single point with density of states, 2 runs (5 atoms, 8×8×8 k-mesh, 16×16×16 k-mesh for the density of states): 34 to 36 s each on 16 vCPUs (AMD EPYC).", "Of these, the runs added for the analysis of the shells (methods run: r²SCAN) used 9.6 vCPU-minutes.", "Of these, the runs added for the analysis of the Fermi level (methods run: r²SCAN) used 9.1 vCPU-minutes.", "A calculation may also rest on runs that weren't added for it."]}}